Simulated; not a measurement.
{"material": "bilayer PtTe₂", "family": "van der Waals bilayers", "design": {"layer": "PtTe2"}, "joint": "bilayer PtTe₂", "method": "Two layers in vacuum, at 0 K, with their atoms and lattice relaxed in r²SCAN+rVV10 (PAW, 500 eV, and 700 eV for the lattice). They are also pressed up to 1.2 Å closer and relaxed again, and the lower minimum is kept. Stiffnesses are those between the layers' centres of mass, with each plane of atoms free to move as a whole, and that for shear is the mean of two directions. The parted layers keep the joint's lattice. Where a crystal has two unlike gaps that alternate, only one is calculated. Band gaps are found on a k-mesh, where any spin–orbit shift is r²SCAN's, and any shift to HSE06 is interpolated from a mesh that may be coarser. Energies and forces have no spin–orbit coupling or dipole correction. No other stacking, magnetic order or charge-density wave is sought.", "check_against_measurements": {"summary": "Against the shear modes of few-layer graphene, hBN and 18 stacks of chalcogenides, measured by Raman scattering or pump and probe, the mean shear stiffness was 38% off in a change between two of them, and it met the check's bar only without Bi₂Te₃ (Zhao et al., 2014), which had been set aside beforehand. It was too low in every case, and by 26 to 62% in the tellurides, among them MnBi₂Te₄ (Bartram et al., 2022), the only magnet or ternary, and one crystal's softer direction was threefold off (Froehlicher et al., 2017). Against breathing modes the normal stiffness was too low in 17 of 20 crystals, and most of its error is from Bi₂Te₃ and MnBi₂Te₄, whose measurements others contradict. The gap was 0.15 Å wider on average than 26 bulk crystals' (Crystallography Open Database), or 0.08 Å without the four whose outermost atoms are pnictogens. The work of separation missed its bar, and at 0.19 J/m² off in a change did no better than predicting none.", "properties": {"shear stiffness": {"bar": "met", "least_change_taken_as_resolved": "40%"}, "normal stiffness": {"bar": "missed, with an error in a change of 76% on all 20 crystals, against a bar of 28%, and 104% for predicting no change", "least_change_taken_as_resolved": "80%"}, "gap between the layers": {"bar": "missed, with an error in a change of 0.33 Å, against a bar of 0.15, and 0.64 for predicting no change", "least_change_taken_as_resolved": "0.35 Å"}}, "failed": {"work of separation": "an error in a change of 0.19 J/m², against a bar of 0.10 and 0.19 for predicting no change"}}, "start": "The layers began as they lie in a measured crystal (the Crystallography Open Database's entry 1537197; Acta Chemica Scandinavica 19, 257, 1965). Their gap began at 2.57 Å. Once relaxed, they were pressed 1.0 Å closer and relaxed again, which led to the same energy, within 0.002 J/m².", "spins": "The calculation has no spin polarisation.", "k_mesh": [16, 16], "values": {"normal_stiffness_GPa_per_nm": 91.4, "breathing_mode_per_cm": 30.8, "breathing_mode_share_of_rigid_motion": 1.0, "shear_stiffness_GPa_per_nm": 64.1, "shear_modes_per_cm": [25.8, 25.8], "gap_between_outermost_nuclei_angstrom": 2.611, "nearest_atoms": "Te–Te", "nearest_distance_angstrom": 3.48, "work_of_separation_J_per_m2": 0.385, "rigid_pull_angstrom_and_J_per_m2": [[-0.357, 0.0976], [-0.177, 0.0193], [0.003, 0.0], [0.183, 0.0127], [0.363, 0.0377], [0.543, 0.0584], [0.723, 0.0761], [0.903, 0.0958], [1.083, 0.1174]], "one_layer_as_it_lies_in_the_joint": {"method": "HSE06 plus r²SCAN's spin–orbit shift", "band_gap_eV": 0.81}, "bilayer": {"method": "r²SCAN+rVV10 without spin–orbit coupling", "band_gap_eV": 0}}, "structure_before_relaxing": {"lattice_angstrom": [[4.026, 0.0, 0.0], [-2.013, 3.4866, 0.0], [0.0, 0.0, 22.68]], "symbols": ["Pt", "Te", "Te", "Pt", "Te", "Te"], "positions_angstrom": [[0.0, 0.0, 8.73], [2.013, 1.162, 7.403], [0.0, 2.324, 10.056], [0.0, 0.0, 13.95], [2.013, 1.162, 12.624], [0.0, 2.324, 15.277]], "layer": [0, 0, 0, 1, 1, 1]}, "structure": {"lattice_angstrom": [[3.996, 0.0, 0.0], [-1.998, 3.4607, 0.0], [0.0, 0.0, 22.68]], "symbols": ["Pt", "Te", "Te", "Pt", "Te", "Te"], "positions_angstrom": [[0.0, 0.0, 8.675], [1.998, 1.154, 7.263], [0.0, 2.307, 10.033], [0.0, 0.0, 14.002], [1.998, 1.154, 12.644], [0.0, 2.307, 15.414]], "layer": [0, 0, 0, 1, 1, 1]}, "run_times": ["r²SCAN+rVV10 relaxation of the lattice in the DFT code, 2 runs (6 atoms): 131 to 174 s each on 4 vCPUs (Intel Xeon).", "r²SCAN+rVV10 relaxation, 3 runs (3 to 6 atoms): 14 to 78 s each on 4 vCPUs (Intel Xeon).", "r²SCAN+rVV10 single points, 6 runs (6 atoms): 99 to 460 s each on 4 vCPUs (Intel Xeon).", "r²SCAN+rVV10 band edges, 3 runs (3 to 6 atoms): 5 s each on 16 vCPUs (AMD EPYC, Intel Xeon).", "r²SCAN spin–orbit band edges (3 atoms): 11 s on 16 vCPUs (AMD EPYC).", "HSE06 band edges (3 atoms): 10 s on 16 vCPUs (AMD EPYC)."]}